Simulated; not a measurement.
{"material": "amorphous As₁₇Te₈₃", "family": "selector and phase-change alloys", "design": {"base": "Te", "second": "As", "second_percent": 17, "third": null, "third_percent": 0, "fourth": null, "fourth_percent": 0}, "nominal_atomic_percent": {"As": 17.0, "Te": 83.0}, "method": "One cell of this glass. A learned potential (a NEP) made a melt of about 100 atoms at 1400 K. The DFT code then cooled it on r²SCAN+rVV10's own forces, from 1200 to 300 K at 14 K/ps under 0.3 GPa, at Γ, with large-core PAW datasets, a cutoff of 300 eV, a smearing of 0.15 eV, steps of 12 fs and a loose convergence of the electrons. It then relaxed the atoms and the volume at 0 K, with its usual datasets. One cell's values scatter about the glass's. The load was chosen to bring six trial glasses near their measured densities when a learned potential cooled them. So fast a quench leaves more disorder than a real glass has, and the composition may really crystallise or unmix. The DFT code calculated the cells in r²SCAN+rVV10 at Γ, without spin. A cell counts as relaxed if no force is over 0.15 eV/Å. A learned potential proposes how the ions follow a strain or a field, and directions in which it slides are pinned. That can leave one cell's modulus a fifth too high. The moduli are Voigt's averages, an upper bound. Neighbours are counted within 0.4 Å of the sum of their covalent radii but not across four-membered rings, and their means are over the atoms. The mean bond length averages each kind of bond's median. The formation energy is from the elements' crystals, in the same build and at the same cutoff but on their own k-meshes, with no correction. The electrons' responses are plain r²SCAN's. ε∞ and the Born charges are by perturbation theory, on a shifted 2×2×2 mesh. The spectrum is the DFT code's, of independent electrons on a 2×2×2 mesh, with the empty bands raised by HSE06's shift. Tauc's line is fitted where α is 100,000 to 400,000 per cm. The index is at 1550 nm, from that spectrum alone. The index leaves out the defects' absorption, below the Tauc gap or under 0.25 eV in r²SCAN. From that cut up to the foot of the range of Tauc's fit, or to 0.2 eV above the cut if that is higher, ε₂ is capped by a curve of Tauc's form, (1 − cut/E)², which is scaled to meet the spectrum there, so that ε₂ falls to zero with no step. That shape is a choice. The cut, and the share of ε₂ that the cap keeps, are the whole glass's. A nearly gapless cell's index can be a fifth from the others'. In plain r²SCAN this cell's gap is 0.62 eV at Γ, but 0.54 eV on the spectrum's mesh, so a gap at Γ overstates its band gap.", "check_against_measurements": "None of these values has been checked against measurements.", "atoms_in_the_cell": {"As": 16, "Te": 81}, "density_g_per_cm3": 5.373, "youngs_modulus_gpa": null, "mean_coordination": 2.33, "mean_bond_length_angstrom": 2.746, "formation_energy_ev_per_atom": 0.123, "static_dielectric_constant": 27.348, "refractive_index": 4.229, "tauc_gap_ev": 0.837, "bulk_modulus_gpa": null, "shear_modulus_gpa": null, "electronic_dielectric_constant": 15.935, "hse06_gap_between_levels_at_gamma_ev": 0.928, "failures": [], "structure_relaxed_by_dft": {"cubic_cell_side_angstrom": 15.276, "positions_angstrom": {"As": [[6.87, 1.427, 6.126], [4.952, 11.641, 13.287], [13.471, 8.836, 10.48], [8.872, 11.966, 10.727], [2.207, 11.115, 4.548], [3.716, 14.481, 6.655], [7.627, 14.483, 6.854], [12.552, 12.094, 11.73], [11.603, 10.771, 0.932], [11.672, 4.843, 3.883], [8.879, 14.545, 4.726], [11.58, 7.953, 9.146], [8.984, 10.222, 7.159], [3.372, 3.02, 7.912], [9.278, 0.974, 6.466], [10.862, 4.595, 7.428]], "Te": [[3.471, 2.831, 4.466], [10.06, 6.191, 5.498], [13.26, 0.938, 13.72], [6.53, 1.172, 3.447], [12.784, 14.487, 6.375], [13.009, 6.055, 8.015], [11.58, 10.03, 7.541], [11.918, 13.374, 1.064], [3.326, 4.127, 1.626], [8.099, 7.896, 8.158], [1.235, 13.658, 6.968], [7.022, 6.288, 12.968], [13.986, 12.898, 9.672], [1.139, 1.067, 13.009], [13.695, 6.519, 4.085], [6.194, 2.705, 10.931], [3.422, 8.13, 9.082], [14.711, 1.36, 0.808], [9.378, 1.161, 14.499], [0.277, 5.12, 2.486], [5.039, 5.056, 4.868], [2.236, 3.913, 10.167], [8.358, 9.584, 4.641], [0.599, 7.135, 13.157], [14.19, 14.796, 4.043], [2.935, 13.214, 14.101], [5.504, 8.608, 0.126], [4.923, 5.089, 7.687], [12.196, 3.042, 5.74], [15.001, 10.35, 4.395], [3.804, 1.56, 0.644], [15.195, 8.998, 7.196], [10.733, 3.293, 0.484], [10.787, 12.769, 5.418], [10.336, 3.109, 11.219], [1.949, 10.337, 10.667], [4.917, 1.153, 9.071], [9.483, 6.076, 11.654], [11.825, 9.411, 12.526], [9.283, 14.465, 1.068], [0.96, 4.078, 13.288], [14.998, 12.083, 2.025], [1.755, 6.896, 7.194], [1.264, 8.098, 1.48], [6.379, 9.829, 9.847], [0.867, 3.797, 4.914], [3.714, 9.337, 13.306], [0.883, 12.906, 11.57], [10.366, 13.473, 12.296], [3.822, 0.156, 12.561], [0.347, 1.058, 6.891], [1.353, 10.603, 0.254], [13.688, 2.704, 9.916], [14.13, 12.938, 13.645], [2.442, 10.745, 7.174], [7.267, 5.217, 1.987], [6.077, 8.493, 6.16], [14.306, 6.399, 10.927], [2.542, 15.148, 2.393], [3.755, 9.02, 3.887], [11.128, 7.566, 2.145], [12.608, 1.449, 2.669], [8.621, 8.108, 0.984], [3.976, 6.01, 10.855], [3.559, 4.542, 14.059], [6.887, 4.185, 14.663], [4.71, 12.191, 10.683], [7.058, 13.842, 11.04], [8.28, 3.538, 9.272], [11.305, 6.862, 13.555], [8.602, 3.095, 3.071], [7.855, 9.998, 12.19], [5.239, 10.502, 2.087], [4.973, 12.241, 7.128], [12.536, 3.668, 13.623], [14.209, 7.347, 0.117], [0.684, 1.175, 9.717], [4.413, 13.989, 4.108], [11.829, 0.697, 10.609], [11.28, 10.013, 3.515], [9.126, 10.734, 0.064]]}}, "notes_on_the_results": {"why_null": "Values of youngs_modulus_gpa, bulk_modulus_gpa and shear_modulus_gpa that aren't known to be sound are left out."}, "run_times": ["melt and quench on a learned NEP in LAMMPS, and an anneal on PET-MAD-S 1.6, of which only 4 hot melts are used here, 6 runs (97 to 104 atoms): 600 to 1,588 s each on 4 vCPUs (AMD EPYC, Intel Xeon).", "r²SCAN+rVV10 dynamics in the DFT code, for one of a quench's four stages, 16 runs (97 to 104 atoms): 140 to 259 s each on one H100.", "r²SCAN+rVV10 relaxation, 4 runs (97 to 104 atoms): 166 to 643 s each on 8 vCPUs (AMD EPYC, Intel Xeon).", "r²SCAN optical spectrum and HSE06 levels in the DFT code, 4 runs (97 to 104 atoms): 139 to 224 s each on 16 vCPUs (AMD EPYC, Intel Xeon).", "r²SCAN+rVV10 elastic constants in the DFT code, with the ions' moves proposed by the learned potential PET-MAD-S 1.6, 4 runs (97 to 104 atoms): 277 to 792 s each on 16 vCPUs (AMD EPYC, Intel Xeon).", "r²SCAN response to a field in the DFT code, 4 runs (97 to 104 atoms): 27 to 54 s each on one H100.", "r²SCAN+rVV10 force constants in the DFT code, along moves proposed by the learned potential PET-MAD-S 1.6, 4 runs (97 to 104 atoms): 131 to 200 s each on 16 vCPUs (AMD EPYC, Intel Xeon)."]}